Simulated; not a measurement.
{"formula": "VSi2", "space_group": "P6_422", "property": "relaxed structure and ground state", "method": {"name": "B3LYP", "program": "dft", "in_general": "The crystal is relaxed with density functional theory in a plane-wave PAW code, using B3LYP, a hybrid functional that was fitted to molecules, with a fifth of exact exchange, with spin. DFT starts from a learned potential's guess (PET-MAD or PET-OMat) where that lies near the starting structure, and from the starting structure too where the guess goes far. A few collinear magnetic orders are tried wherever a moment survives, and the relaxation keeps the starting symmetry unless such an order lowers it. All this is at 0 K, for perfectly ordered crystals, without zero-point energy, spin–orbit coupling, a Hubbard U or long-range dispersion forces. Here r²SCAN relaxes each crystal first and searches its magnetic orders. B3LYP then relaxes it again on a coarser k-mesh, and its energy is corrected to the usual mesh by the change that r²SCAN shows between the two. In HSE06, where we tested it, that leaves an error of about 2 meV per atom in an insulator, and up to 20 in a metal. Where both functionals give a crystal no moments and a gap of over 0.15 eV, and r²SCAN shows that the coarser mesh displaces its structure, that is corrected in the same way."}, "notes": ["B3LYP began from r²SCAN's result, and ran on a coarser k-mesh. Its energy is corrected to the usual mesh by the change that r²SCAN shows between the two, which in a metal leaves it uncertain by 5 to 20 meV per atom."], "values": {"volume_Å3_per_atom": 12.84, "density_g_per_cm3": 4.62, "band_gap_eV": 0.0, "magnetic_order": "ferromagnetic", "net_spin_moment_μB_per_formula_unit": 0.29, "largest_atomic_spin_moment_μB": 0.29}, "structure": {"cell": {"a": 4.584, "c": 6.349}, "sites": [["V", "3c", 0.5, 0, 0], ["Si", "6i", 0.1626, 0.3252, 0]], "relaxed_in": "B3LYP", "starting_structure": "a measured one from the Crystallography Open Database", "before_relaxation": {"space_group": "P6_422", "cell": {"a": 4.573, "c": 6.374}, "sites": [["V", "3c", 0.5, 0, 0], ["Si", "6i", 0.1626, 0.3252, 0]]}}, "measured": ["Measured at an unlisted temperature: a = 4.573 Å and c = 6.374 Å (Materials Research Society Symposia Proceedings 646 N4.3.1, 2001; COD 1532198). The relaxed volume is 0.1% larger. In the measured cell, the relaxed fractional coordinates put every atom within 0.01 Å of its measured place."], "notes_on_the_results": {"notes": ["Relaxed VSi₂: space group P6_422, 9 atoms in the primitive cell, 12.84 Å³ per atom, 4.62 g/cm³", "Neighbours: V has 10 Si (4 at 2.50, 4 at 2.63 and 2 at 2.68 Å) and 4 V at 3.12 Å. Si has 5 Si (2 at 2.48, 1 at 2.58 and 2 at 2.68 Å) and 5 V (2 at 2.50, 2 at 2.63 and 1 at 2.68 Å).", "Formation energy: −0.198 eV per atom, from bcc V (space group Im-3m) and Si (space group Fd-3m).", "Magnetism: ferromagnetic, with a net moment of 0.29 μB per formula unit (μ₀M = 0.087 T). The moments within atomic spheres, whose radii are about 0.4 of each atom's shortest bond and so grow with it, are V 0.29 μB. This order is the lowest that a search in r²SCAN found from seven collinear starts. In r²SCAN itself, the best order with opposed spins lies 1.1 meV per V above parallel spins.", "r²SCAN had relaxed the crystal to 12.49 Å³ per atom.", "Band gap (B3LYP): none, so it is a metal."]}, "run_times": {"this_calculation": ["r²SCAN single point, 14 runs: from 4 s (9 atoms, 144 k-points) to 86 s (9 atoms, 968 k-points, spin-polarised) on 4 vCPUs, summing to 9.3 min.", "r²SCAN single point, 3 runs (18 atoms, 192 k-points, spin-polarised, light settings): 34 to 47 s each on 16 vCPUs, summing to 2.0 min.", "r²SCAN relaxation (9 atoms, 384 k-points, 4 steps): 19 s on 4 vCPUs (AMD EPYC).", "r²SCAN relaxation (9 atoms, 968 k-points, 4 steps): 19 s on 16 vCPUs (Intel Xeon).", "B3LYP single point, 2 runs (9 atoms, 144 k-points): 57 s and 77 s (spin-polarised) on 16 vCPUs.", "B3LYP relaxation, 2 runs (9 atoms, 144 k-points, 4 steps): 2.0 min and 3.9 min (spin-polarised) on 16 vCPUs.", "Together these used 3.4 vCPU-hours."]}}